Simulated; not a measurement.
{"formula": "K2NaGeF8", "space_group": "P-1", "property": "magnetic ground state among collinear orders", "method": {"name": "r²SCAN", "program": "dft", "known_error": "On insulators without a U in our tests, it told rightly whether a magnet has a net moment or is an antiferromagnet in 124 of 135, missed measured ordered moments by 0.4 μB on average, and gave an order to 9 of 22 that really have none. Its competing phases and elements may have used any of our builds. Put on one zero, their energies agreed within 0.13 meV per atom in nine of ten, but about one magnetic run in fifty ended in another state."}, "notes": ["The moments are spins alone, and a site's is that within a sphere whose radius is about 0.4 of its atom's shortest bond.", "A label such as F2 counts that element's sites, in the structure's order.", "Where the moments lie on non-metals, the gap in r²SCAN can be far narrower than a hybrid functional's."], "caution": "Some of these results are doubtful; see the notes after them.", "structure": {"cell": {"a": 4.69, "b": 5.743, "c": 6.813, "alpha": 82.12, "beta": 71.92, "gamma": 90.91}, "sites": [["K", "2i", 0.4707, 0.4983, 0.268], ["Na", "1a", 0, 0, 0], ["Ge", "1b", 0, 0, 0.5], ["F", "2i", 0.1327, 0.7165, 0.5625], ["F", "2i", 0.0979, 0.6203, 1.0482], ["F", "2i", 0.2776, 0.046, 0.2394], ["F", "2i", 0.2471, 0.1405, 0.6108]], "relaxed_in": "r²SCAN", "starting_structure": "a calculated one from the Alexandria database"}, "values": {"magnetic_order": "ferromagnetic", "kind_of_order_is_decided_in_this_method": false, "net_moment_μB_per_formula_unit": 1.0, "magnetisation_T": 0.068, "site_moments_μB": {"F2": 0.48}}, "ground_state": {"method": "r²SCAN", "program": "dft", "energy_above_hull_meV_per_atom": 57}, "notes_on_the_results": {"notes": ["The lowest orders that were compared lie within 1 meV per magnetic atom of each other, so in this method the crystal would order only below about 10 K, if at all, unless other pairs of spins couple more strongly.", "The magnetic order is undecided, since the lowest states are too close to rank with confidence. One of them has opposed spins and no net moment, and the values are for another.", "This is the lowest state found from 22 collinear starts. With the full k-points, and relaxed only where that promised a gain, the best other state, in which the share of F2–F2 pairs that are opposed is none at 3.93 Å, none at 4.47 Å and all at 5.90 Å, lies within 0.1 meV per magnetic atom of it. The atoms that count as magnetic here are 1/4 of the F."]}}